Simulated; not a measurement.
{"formula": "K3Pu2VS6", "space_group": "C2/m", "property": "relaxed structure and formation energy", "method": {"name": "r²SCAN", "program": "dft", "known_error": "On compounds of Pa to Cm in our tests, with or without rVV10, it missed over 50 measured formation enthalpies by 0.07 to 0.08 eV per atom and 147 volumes by 2.2% on average."}, "notes": ["A learned potential took the relaxation's first steps, and DFT finished it. No distortion of lower symmetry was looked for, except any that an order of spins or orbitals brings, so the crystal may be unstable against one.", "The values with spin–orbit coupling rest on a further run, with no atom moved and the spins started along c. All the others leave it out. With Pa to Cm we haven't tested the coupling's effect on the formation energy against measurement, and it can differ much between functionals and between programs.", "The hull is built from a list of measured and predicted phases of these elements, in the same method. Most of those were relaxed by a learned potential and then loosely by DFT, which in a few left the potential's cell as it was.", "In our tests the cohesive energies of 22 transition metals missed by 0.4 eV per atom on average, and a compound carries its elements' errors in proportion.", "In our tests the cohesive energies of Th to Cm missed by up to 1 eV per atom.", "The density takes Pu's mass number as 244.", "A label such as K1 counts that element's sites, in the structure's order.", "Our list of phases has no other structure of this formula, so none was compared.", "A partly filled 5f shell has several states in r²SCAN, and a calculation can end in one that is up to 0.1 eV per atom above the lowest, with another gap and another ranking of the magnetic orders.", "The moments on plutonium are the spins alone, without the orbital moment, which opposes the spin and is usually as large or larger. The real moments on plutonium, and their order, may be quite different, or they may vanish. With five 5f electrons plutonium's real moment is about 1 μB at most, and with six it is zero, so a larger spin here doesn't mean a larger real moment.", "Plutonium has no stable isotope, so this crystal is radioactive.", "r²SCAN can give a metal moments that are too large, or that the real one lacks, and can choose the wrong order."], "caution": "Some of these results are doubtful; see the notes after them.", "structure": {"cell": {"a": 6.833, "b": 12.042, "c": 7.649, "beta": 107.81}, "sites": [["K", "2a", 0, 0, 0], ["K", "4g", 0, 0.3313, 0], ["Pu", "4h", 0, 0.1654, 0.5], ["V", "2d", 0, 0.5, 0.5], ["S", "4i", 0.2507, 0, 0.6989], ["S", "8j", 0.2227, 0.3428, 0.6962]], "relaxed_in": "r²SCAN", "before_relaxation": {"source": "a calculated one from the Alexandria database", "space_group": "C2/m", "cell": {"a": 6.826, "b": 11.827, "c": 7.682, "beta": 107.3}, "sites": [["K", "2a", 0, 0, 0], ["K", "4g", 0, 0.3312, 0], ["Pu", "4h", 0, 0.1665, 0.5], ["V", "2d", 0, 0.5, 0.5], ["S", "4i", 0.2524, 0, 0.695], ["S", "8j", 0.2215, 0.3435, 0.6948]]}}, "values": {"formation_energy_eV_per_atom": -1.743, "energy_above_hull_meV_per_atom": 43, "cohesive_energy_eV_per_atom": 4.36, "band_gap_eV": 0.0, "states_at_fermi_level_per_eV_per_atom": 0.18, "unenhanced_sommerfeld_coefficient_mJ_per_K2_per_mol_of_atoms": 0.43, "density_g_per_cm3": 4.7, "volume_Å3_per_atom": 24.97, "magnetic_order": "ferromagnetic", "kind_of_order_is_decided_in_this_method": false, "net_moment_μB_per_formula_unit": 12.0, "formation_energy_with_spin_orbit_eV_per_atom": -1.74, "band_gap_with_spin_orbit_eV": 0.0, "states_at_fermi_level_with_spin_orbit_per_eV_per_atom": 0.33, "dimensions_of_bonding": 3, "is_polar": false, "nearest_neighbours_Å": {"V–S": 2.6, "Pu–S": 2.76, "K–S": 3.14}, "neighbours": {"K1": "6 S (4 at 3.14 and 2 at 3.26 Å) [KS₆ octahedron, angles 74 to 106°]", "K2": "6 S (4 at 3.15 and 2 at 3.27 Å) [KS₆ octahedron, angles 73 to 104°]", "Pu": "6 S (4 at 2.76 and 2 at 2.78 Å) [PuS₆ octahedron, angles 80 to 96°]", "V": "6 S (4 at 2.60 and 2 at 2.61 Å) [VS₆ octahedron, angles 87 to 93°]", "S1": "1 V at 2.61 Å, 2 Pu at 2.76 Å and 3 K (2 at 3.15 and 1 at 3.26 Å)", "S2": "1 V at 2.60 Å, 2 Pu at 2.76 and 2.78 Å and 3 K (1 at 3.14, 1 at 3.15 and 1 at 3.27 Å)"}, "shortest_distances_of_other_pairs_Å": {"K–K": 3.94, "Pu–V": 3.95, "Pu–Pu": 3.98}, "lowest_mixture_of_other_formulas": [{"formula": "KPuS2", "space_group": "R-3m", "share_of_atoms": 0.667, "formation_energy_eV_per_atom": -1.993, "structure_is_by_analogy": true}, {"formula": "K2VS3", "space_group": "P-1", "share_of_atoms": 0.25, "formation_energy_eV_per_atom": -1.39, "structure_is_by_analogy": true}, {"formula": "VS", "space_group": "P6_3/mmc", "share_of_atoms": 0.083, "formation_energy_eV_per_atom": -1.319, "structure_is_from": "the Materials Project"}], "energy_above_that_mixture_meV_per_atom": 43}, "notes_on_the_results": {"notes": ["The states at the Fermi level are averaged over about 0.1 eV. Its bands overlap so little that this average may be what gives it most of them, so they and the Sommerfeld coefficient are only rough.", "Through its 6 S, Pu shares edges with 3 Pu and 3 V. Through its 6 S, V shares edges with 6 Pu. That count leaves out K.", "The formation energy is relative to bcc K, distorted δ-Pu (not its usual form, antiferromagnetic in r²SCAN, unlike the real metal), bcc V and orthorhombic S₈.", "The magnetic order is undecided, since the lowest states are too close to rank with confidence.", "Any gap is under 0.05 eV, as the valence and conduction bands touch or nearly do. r²SCAN puts the filled 5f levels of plutonium too high and the empty ones too low, which can close a gap, and then makes its magnetic order unreliable.", "With spin–orbit coupling any gap is at most 0.04 eV.", "Its bands, in r²SCAN, touch or overlap only slightly, and that functional can close a real gap."]}, "run_times": {"relaxation_and_ground_state": ["The learned potential PET-OMat, first guess at the structure, which DFT may not use (12 atoms): 7 s on 4 vCPUs (AMD EPYC).", "r²SCAN single point (12 atoms, 40 k-points, spin-polarised): 2.2 min on 4 vCPUs (Intel Xeon).", "r²SCAN single point, 15 runs (spin-polarised): from 63 s (12 atoms, 192 k-points, light settings) to 16 min (24 atoms, 90 k-points, light settings) on 16 vCPUs (Intel Xeon), summing to 62 min.", "r²SCAN single point, 3 runs (48 atoms, spin-polarised): from 8.9 min (48 k-points, light settings) to 71 min (80 k-points) on 32 vCPUs (Intel Xeon), summing to 2.1 h.", "r²SCAN relaxation, 2 runs (12 atoms, spin-polarised): 77 s (80 k-points, 7 steps) and 3.2 min (180 k-points, 5 steps) on 16 vCPUs.", "r²SCAN relaxation, 3 runs (48 atoms, spin-polarised): from 1.9 h (84 k-points, 2 steps) to 3.3 h (80 k-points, 7 steps) on 32 vCPUs (Intel Xeon), summing to 7.5 h.", "r²SCAN single point, with its SCF unconverged, 2 runs (spin-polarised): 4.5 min (24 atoms, 90 k-points, light settings) and 24 min (48 atoms, 80 k-points) on 16 vCPUs (Intel Xeon).", "r²SCAN relaxation, with its SCF unconverged, 2 runs (48 atoms, spin-polarised): 20 min (32 k-points) and 54 min (80 k-points) on 16 vCPUs (Intel Xeon).", "r²SCAN single point with band energies, 5 runs (12 atoms, 320 k-points, spin-polarised): from 72 s (bands at 34 k-points) to 4.8 min (bands at 229 k-points) on 16 vCPUs, summing to 15 min.", "r²SCAN single point with density of states (12 atoms, 80 k-points, 640-point k-mesh for the density of states, spin-polarised): 92 s on 16 vCPUs (Intel Xeon).", "r²SCAN+SOC single point with density of states (12 atoms, 80 k-points, 640-point k-mesh for the density of states): 10 min on 16 vCPUs (Intel Xeon).", "r²SCAN+SOC single point with band energies (12 atoms, 80 k-points, bands at 16 k-points): 4.7 min on 16 vCPUs (Intel Xeon).", "Together these used 359 vCPU-hours."]}}